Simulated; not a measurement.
{"formula": "HfMnRuIr", "space_group": "F-43m", "property": "magnetocrystalline anisotropy and orbital moments", "method": {"name": "r²SCAN with spin–orbit coupling, by second variation with a local stand-in for r²SCAN's exchange–correlation kernel in the spins' response", "program": "dft", "known_error": "We haven't tested its orbital moments against measurements."}, "notes": ["Orbital moments are means over a site's atoms, within atomic spheres, in second variation, and positive where parallel to the atom's spin.", "The finest k-mesh has 729 points, with 47 empty bands and a smearing of 0.1 eV.", "The remaining notes are on the crystal's structure and ground state.", "r²SCAN can give a metal moments that are too large, or that the real one lacks, and can choose the wrong order."], "caution": "The crystal's structure or ground state is in some doubt; see the notes after the results.", "values": {"anisotropy_constant_MJ_per_m3": null, "spin_magnetisation_T": 0.8, "orbital_moments_μB": {"spins along a": {"Mn": 0.036, "Ru": -0.018, "Ir": 0.012}}}, "structure": {"cell": {"a": 6.291}, "sites": [["Hf", "4a", 0, 0, 0], ["Mn", "4b", 0.5, 0.5, 0.5], ["Ru", "4c", 0.25, 0.25, 0.25], ["Ir", "4d", 0.75, 0.75, 0.75]], "relaxed_in": "r²SCAN", "starting_structure": "a calculated one from the Alexandria database"}, "ground_state": {"method": "r²SCAN", "program": "dft", "energy_above_hull_meV_per_atom": 29, "magnetic_order": "ferromagnetic", "kind_of_order_is_decided_in_this_method": false}, "notes_on_the_results": {"notes": ["Spin–orbit coupling is added to the collinear state by second variation. In r²SCAN the spin moments within atomic spheres are Hf −0.05, Mn 3.90, Ru 0.29, Ir 0.24 μB.", "The crystal and its order are cubic, so to second order in the coupling no direction is favoured. The fourth-order constant that is left isn't calculated. In a metal it is usually some hundredths of a MJ/m³, but can be much more where an atom has a large orbital moment.", "The remaining notes are on the crystal's structure and ground state.", "The magnetic order is undecided, since the lowest states are too close to rank with confidence."]}, "run_times": {"this_property": ["r²SCAN single point with force-theorem magnetic anisotropy (4 atoms, 9×9×9 k-mesh, spin-polarised): 49 s on 4 vCPUs (Intel Xeon)."]}}